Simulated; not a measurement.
{"formula": "GaTe", "space_group": "C2/m", "property": "quasiparticle band gap", "method": {"name": "G₀W₀ from r²SCAN, without phonons or spin–orbit coupling, but for the values that name the coupling", "program": "dft", "known_error": "In our tests on 16 semiconductors with heavy atoms, none an oxide, G₀W₀ from r²SCAN missed the measured band gap by 0.2 eV on average without spin–orbit coupling, and by 0.13 with it."}, "notes": ["For the gap with spin–orbit coupling, each band edge is moved as the coupling moves it in r²SCAN.", "The DFT code gives the quasiparticle levels, and our own scripts extrapolate them in plane waves and k-points and interpolate them onto a denser mesh of k-points.", "Coordinates of k are in the reciprocal axes of the conventional cell."], "values": {"band_gap_eV": 1.94, "gap_type": "indirect, but nearly direct", "valence_top_at": "zone-boundary point k = (1, 0, −0.5)", "conduction_bottom_at": "near k = (0.96, 0, −0.34)", "least_direct_gap_eV": 1.95, "least_direct_gap_at": "near k = (1, 0, −0.39)", "numerical_error_eV": 0.08, "quasiparticle_weight_at_valence_top": 0.78, "quasiparticle_weight_at_conduction_bottom": 0.79, "gap_between_the_same_states_in_r²SCAN_eV": 1.34, "gap_between_the_same_states_with_bare_exchange_eV": 6.2, "band_gap_with_spin_orbit_eV": 1.88, "least_direct_gap_with_spin_orbit_eV": 1.9}, "measured": ["The measured band gap is about 1.79 eV, extrapolated from 10 K, by photoreflectance, on a single crystal, taken here to be of the form with space group C2/m (Sta. Maria et al., ACS Applied Materials & Interfaces, 2025).", "Another published value of the band gap is about 1.64 eV, at room temperature, by optical absorption, on a single crystal, taken here to be of the form with space group C2/m (Vu, thesis, 2021).", "A measured gap includes the effects of vibrations and of spin–orbit coupling, which usually narrow it, and an optical one is lower again by the exciton's binding. Where the gap is indirect, a value that isn't said to be direct or indirect may be the lowest direct gap.", "Measured: band gap 1.66 eV (298 K).", "Measured: band gap 1.8 eV (layered, 0 K).", "Measured: band gap 1.65 eV (room-temperature photoluminescence peak).", "Measured: band gap 1.66 eV (monoclinic layered, photoluminescence)."], "structure": {"cell": {"a": 17.595, "b": 4.084, "c": 10.543, "beta": 105.3}, "sites": [["Ga", "4i", 0.0629, 0, 0.0824], ["Ga", "4i", 0.2604, 0, 0.6986], ["Ga", "4i", 0.3623, 0, 0.583], ["Te", "4i", 0.0409, 0, 0.3253], ["Te", "4i", 0.3395, 0, 0.3249], ["Te", "4i", 0.345, 0, 0.9482]], "relaxed_in": "r²SCAN+rVV10", "starting_structure": "a measured one from the Crystallography Open Database"}, "ground_state": {"method": "r²SCAN+rVV10", "program": "dft", "energy_above_hull_meV_per_atom": 0, "band_gap_eV": 1.31, "band_gap_with_spin_orbit_eV": 1.26, "magnetic_order": "none"}, "notes_on_the_results": {"notes": ["G₀W₀ starts from r²SCAN without rVV10, whose gap on this structure is 1.33 eV.", "At their nearest, the two edges' k-points lie 0.10 Å⁻¹ apart.", "On 15 k-points, with the screening and the empty bands cut off at 100 eV, G₀W₀'s gap is an unconverged 1.90 eV. Extrapolating the mesh, from 10 and 15 points, changes that by +0.06 eV. Extrapolating the basis, by runs with harder PAW files and cutoffs of up to 260 eV on a coarser mesh, and by a remainder that is fitted to higher cutoffs in small cells, changes it by −0.02 eV. An edge lies between the mesh's points, where the correction is interpolated. The numerical error is about ±0.08 eV, mostly from the basis."]}, "run_times": {"this_property": ["G₀W₀@r²SCAN quasiparticle energies with their ground state, 3 runs (12 atoms): from 19 s (15 k-points, 917 bands, 100 eV screening cutoff) to 44 s (3 k-points, 1,869 bands, 165 eV screening cutoff) on 16 vCPUs, summing to 88 s.", "G₀W₀@r²SCAN quasiparticle energies with their ground state, 2 runs (12 atoms, 3 k-points): 19 s (917 bands, 100 eV screening cutoff) and 48 s (1,004 bands, 105 eV screening cutoff) on 4 vCPUs (AMD EPYC).", "G₀W₀@r²SCAN quasiparticle energies with their ground state (12 atoms, 3 k-points, 3,589 bands, 260 eV screening cutoff): 66 s on 60 vCPUs (AMD EPYC).", "r²SCAN+rVV10 single point with band energies, 2 runs (12 atoms, 36 k-points): 8 s (bands at 3 k-points) and 16 s (bands at 8 k-points) on 4 vCPUs (AMD EPYC).", "r²SCAN single point, 2 runs (12 atoms): 7 s (36 k-points) and 12 s (120 k-points) on 4 vCPUs (AMD EPYC).", "r²SCAN single point with band energies (12 atoms, 36 k-points, bands at 63 k-points): 13 s on 16 vCPUs (AMD EPYC).", "r²SCAN single point with band energies, 4 runs (12 atoms, 36 k-points): from 7 s (bands at 11 k-points) to 13 s (bands at 18 k-points) on 4 vCPUs (AMD EPYC), summing to 39 s.", "r²SCAN+SOC single point with band energies (12 atoms, 36 k-points, with a search for the band edges over many further k-points): 26 s on 16 vCPUs (AMD EPYC).", "Together these used 1.8 vCPU-hours."]}}